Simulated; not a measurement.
{"formula": "Sr4Fe3MoO12", "space_group": "Im-3m", "property": "band gap and magnetic moments under pressure", "method": {"name": "r²SCAN+U (U = 2.5 eV on Fe and 2.7 eV on Mo), from cells of slightly less and more volume with the shape and atoms relaxed, at 0 K", "program": "dft", "known_error": "In our tests of r²SCAN on nine mostly stiff crystals without moments, the gap's dE/d ln V was on average 1.0 eV from the measured one and its dE/dP 7 meV per GPa, though a soft crystal's error per GPa can be many times that, and those tests say nothing of a magnet's slopes."}, "notes": ["The remaining notes are on the crystal's structure and ground state.", "In our tests on oxides, the gap in r²SCAN with a U missed measured ones by 0.5 eV on average, and was about as often too wide as too narrow.", "r²SCAN+U can choose the wrong magnetic order, or give one to a crystal that really has none."], "caution": "Some of these results are doubtful; see the notes after them.", "structure": {"cell": {"a": 7.845}, "sites": [["Sr", "8c", 0.25, 0.25, 0.25], ["Fe", "6b", 0, 0.5, 0.5], ["Mo", "2a", 0, 0, 0], ["O", "12d", 0.25, 0, 0.5], ["O", "12e", 0.2415, 0, 0]], "relaxed_in": "r²SCAN+U (U = 2.5 eV on Fe and 2.7 eV on Mo)", "starting_structure": "a calculated one from the Alexandria database"}, "values": {"gap_slope_with_pressure_meV_per_GPa": -13.7, "gap_slope_with_log_volume_eV": 2.24, "least_direct_gap_slope_with_log_volume_eV": null, "log_moment_slope_with_log_volume": 0.09, "hydrostatic_bulk_modulus_GPa": 164}, "ground_state": {"method": "r²SCAN+U", "program": "dft", "energy_above_hull_meV_per_atom": 14, "band_gap_eV": 0.52, "magnetic_order": "antiferromagnetic"}, "notes_on_the_results": {"notes": ["With 2% less and more volume (steps of 0.02 in ln V), and the shape and atoms relaxed, in the same magnetic order, the pressure changes by +3.43 and −3.13 GPa, which is a bulk modulus of 164 GPa.", "The r²SCAN+U gap changes by −46 meV when squeezed and by +44 meV when stretched, so dE/d ln V is 2.24 eV and dE/dP is −13.7 meV per GPa.", "The least direct gap is given no slope, since the cell folds the bands of a smaller one.", "The integral of the spin density's size, which is 0.68 μB per atom, changes by −0.19% when squeezed and by +0.18% when stretched, so d ln m/d ln V is 0.09.", "Its elastic constants didn't settle whether the structure is mechanically stable, and these results are for it with its symmetry kept.", "The remaining notes are on the crystal's structure and ground state.", "Another structure of this formula, one from the Materials Project in space group P4/mmm, lies 6 meV per atom below the crystal.", "In its magnetic order, a distortion strains the crystal by up to 1.0% and shifts atoms by up to 0.05 Å, which is averaged out in the structure that is given."]}, "run_times": {"this_property": ["r²SCAN+U relaxation in a fixed cell, 5 runs (40 atoms, 5×5×5 k-mesh, spin-polarised): from 33 s (2 steps) to 63 s (5 steps) on 16 vCPUs (AMD EPYC), summing to 3.9 min.", "r²SCAN+U single point with band energies, 3 runs (40 atoms, 5×5×5 k-mesh, bands at 27 k-points, spin-polarised): 25 to 40 s each on 16 vCPUs (AMD EPYC), summing to 1.7 min.", "Together these used 90 vCPU-minutes."]}}